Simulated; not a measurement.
{"formula": "RbYbI3", "space_group": "Pnma", "property": "relaxed structure and formation energy", "method": {"name": "r²SCAN+rVV10", "program": "our DFT code", "known_error": "On compounds with a large volume per atom in our tests, it missed measured formation enthalpies by 0.06 eV per atom and volumes by 1.7% on average. Its competing phases and elements may have used any of our builds. Put on one zero, their energies agreed within 0.13 meV per atom in nine of ten, but about one magnetic run in fifty ended in another state."}, "notes": ["A learned potential took the relaxation's first steps, and DFT finished it. No distortion of lower symmetry was looked for, except any that an order of spins or orbitals brings, so the crystal may be unstable against one.", "The values with spin–orbit coupling rest on a further run, with no atom moved. All the others leave it out. In our tests on six compounds, our DFT code and VASP differed by 0.01 eV per atom on average in the coupling's effect on the formation energy.", "The hull is built from a list of measured and predicted phases of these elements, in the same method. Most of those were relaxed by a learned potential and then loosely by DFT, which in a few left the potential's cell as it was.", "A label such as I1 counts that element's sites, in the structure's order.", "The formation energy is relative to bcc Rb, fcc Yb and solid I₂.", "r²SCAN binds trivalent Yb too weakly, by about 0.6 eV for each Yb atom beyond its usual error, and divalent YbCl₂ by 0.4, in our tests against measurement.", "Its band edges weren't searched for again with spin–orbit coupling, so its gap with that may be too wide. Its two gaps alone don't show whether spin–orbit coupling has inverted the bands.", "With spin–orbit coupling a gap in r²SCAN+rVV10 is usually too narrow, unless the bands are inverted, so it needn't be nearer the real one than the gap without."], "values": {"formation_energy_eV_per_atom": -1.754, "energy_above_hull_meV_per_atom": 0, "cohesive_energy_eV_per_atom": 3.24, "band_gap_eV": 0.88, "gap_is_direct": true, "least_direct_gap_eV": 0.88, "density_g_per_cm3": 5.27, "volume_Å3_per_atom": 40.27, "magnetic_order": "none", "formation_energy_with_spin_orbit_eV_per_atom": -1.714, "band_gap_with_spin_orbit_eV": 0.36, "least_direct_gap_with_spin_orbit_eV": 0.36, "dimensions_of_bonding": 3, "is_polar": false, "nearest_neighbours_Å": {"Yb–I": 3.03, "Rb–I": 3.73}, "neighbours": {"Rb": "9 I at 3.73 to 4.36 Å", "Yb": "6 I at 3.03 to 3.14 Å [YbI₆ octahedron, angles 86 to 95°]", "I1": "1 Yb at 3.03 Å and 4 Rb (2 at 3.73 and 2 at 3.74 Å)", "I2": "2 Yb at 3.11 Å (95° apart) and 3 Rb (2 at 3.76 and 1 at 3.96 Å)", "I3": "3 Yb (1 at 3.13 and 2 at 3.14 Å) and 2 Rb at 3.81 and 4.36 Å"}, "lowest_mixture_of_other_formulas": [{"formula": "Rb4YbI6", "space_group": "R-3c", "share_of_atoms": 0.55, "formation_energy_eV_per_atom": -1.735, "structure_is_from": "the Materials Project"}, {"formula": "YbI2", "space_group": "P-3m1", "share_of_atoms": 0.45, "formation_energy_eV_per_atom": -1.744, "structure_is_from": "the Materials Project"}], "energy_above_that_mixture_meV_per_atom": -16}, "structure": {"cell": {"a": 10.351, "b": 4.579, "c": 16.996}, "sites": [["Rb", "4c", 0.0688, 0.25, 0.1756], ["Yb", "4c", 0.3359, 0.25, 0.9441], ["I", "4c", 0.2075, 0.25, 0.7837], ["I", "4c", 0.3369, 0.25, 0.5095], ["I", "4c", 0.4748, 0.25, 0.1078]], "relaxed_in": "r²SCAN+rVV10", "before_relaxation": {"source": "a calculated one from the Materials Project", "space_group": "Pnma", "cell": {"a": 10.634, "b": 4.671, "c": 17.508}, "sites": [["Rb", "4c", 0.0732, 0.25, 0.1789], ["Yb", "4c", 0.3318, 0.25, 0.9455], ["I", "4c", 0.2049, 0.25, 0.7884], ["I", "4c", 0.3337, 0.25, 0.511], ["I", "4c", 0.4817, 0.25, 0.1033]]}}, "notes_on_the_results": {"notes": ["Through its 6 I, Yb shares edges with 4 Yb. That count leaves out Rb.", "Another structure of this formula, one built by analogy with a form of RbSrI₃, in space group Cmcm, lies 5 meV per atom above the crystal, which counts as a tie, and has nearly the same volume.", "The relaxed crystal is itself among the listed phases, one from the Materials Project, and the Materials Project or the COD lists a sample in its space group.", "No moments survive from a start with parallel spins.", "The band gap is direct, at Γ. r²SCAN puts ytterbium's filled 4f states too high, so the real gap may be much wider than r²SCAN's."]}, "run_times": {"relaxation_and_ground_state": ["Our DFT code, r²SCAN+rVV10 single point, 2 runs (20 atoms): 26 s (16 k-points) and 36 s (12 k-points, spin-polarised) on 4 vCPUs.", "Our DFT code, r²SCAN+rVV10 single point (20 atoms, 64 k-points): 18 s on 16 vCPUs (AMD EPYC).", "Our DFT code, r²SCAN+rVV10 relaxation, 3 runs (20 atoms): from 17 s (30 k-points, 2 steps) to 41 s (48 k-points, 2 steps) on 16 vCPUs, summing to 99 s.", "Our DFT code, r²SCAN+rVV10 single point with band energies, 2 runs (20 atoms, 36 k-points): 14 s (bands at 4 k-points) and 28 s (bands at 52 k-points) on 16 vCPUs (AMD EPYC).", "Our DFT code, r²SCAN+rVV10+SOC single point with band energies (20 atoms, 16 k-points, bands at 12 k-points): 52 s on 16 vCPUs (AMD EPYC).", "Together these used 60 vCPU-minutes."]}}